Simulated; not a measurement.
{"fragment": "Si2H6", "formula": "Si2H6", "covered_by": "Cl*, 10 in the cell, or 8.0 a nm²", "face": "tetragonal WSi₂(112)", "about": "Part of a network of reactions for the thermal atomic layer deposition of WSi2 on itself. The slab was cut from the crystal at rev-vdW-DF2's lattice (a = 3.226, c = 7.858 Å), and is 8.4 Å thick, with its lowest 57% of atoms held and Si outermost. In rev-vdW-DF2 it had the lowest surface energy of 19 endings of 9 low-index faces that aren't polar, each in its smallest cell, at chemical potentials midway between those of the film's equilibria with its two neighbouring solids. In rev-vdW-DF2's tests of this slab with Cl, CO and an adatom, a finer k-mesh than the energies' moved an energy of adsorption by up to 0.005 eV (0.3%), a wider cell (where the site was the same) by 0.04 eV (2.4%), and more held layers by 0.09 eV (5.5%), where the percentages are of those energies' mean size. Its outer atoms shift off their symmetric places, in patterns that lie within 0.02 eV a cell of one another. The film is taken to be this form of the crystal, though it may grow in another, or be amorphous.", "method": "Plane-wave PAW DFT in our DFT code. rev-vdW-DF2 made the structures and vibrations, from starts that learned potentials proposed, and r²SCAN+rVV10, optB88-vdW and RPBE are single points on those structures. optB88-vdW is close kin to rev-vdW-DF2, so their agreement shows little. RPBE has no dispersion, so it binds large fragments too weakly, to the slab and to each other. A star marks what is adsorbed. Energies are electronic, with no zero-point energy unless they say so. PET-MAD ran with D3 dispersion. The slab is W24Si60, with its lowest 48 atoms held, in a cell of 1.24 nm² by 30 Å, with a dipole correction. Its k-mesh is 2×2 shifted for structures and 3×3 for energies, which are extrapolated from a Gaussian smearing of 0.2 eV. Each energy had a search for lower electronic states. rev-vdW-DF2's also tested for a magnet, and the other methods have spin only where it found one. In a bond or a structure the slab's atoms are marked (s) and the layer's (l), and z is from the slab's highest atom under the layer alone. Atoms count as bonded within 1.22 times the sum of their covalent radii plus 0.1 Å, and hollows of different stacking aren't told apart. Wavenumbers are with the slab held still, so by the reduced mass the stretch of a bond to one of its atoms is too low, by up to about half where that atom is much the lighter. The layer is held still too, so the stretch of a heavy atom's bond to one of its light atoms can be several times too low. The layer's copies are spectators, and whatever the equation names is added to them. Every structure has that same count, which stay whole on the slab but are arranged anew, and its energy is taken against the layer alone, as its own search arranged it, which needn't be the lowest way. What is added can squeeze the spectators into the rest of a small cell, which can cost more than on a wide face at this coverage. Only a metal atom that is added, bare or in a complex, may bond to spectators, and not if one of its ligands is their like. Any other bond to one counts as another species, and so as another step. Whether such a layer would form, or last at a process's temperature, isn't tested here.", "the_layer_alone_in_rev-vdW-DF2": {"copies_by_their_bonds": {"Cl to 1 Si": 9, "Cl to 1 Si and 1 W": 1}, "it_rebuilds_the_face": "It moves atoms of the slab by up to about 1.8 Å."}, "known_errors": ["Against 9 binding energies of H, O and small molecules on Ru, Rh and Ir, derived from measurements, the mean absolute error was 0.33 eV (29% of the mean size) in rev-vdW-DF2, 0.49 (43%) in r²SCAN+rVV10, 0.33 (29%) in optB88-vdW and 0.29 (25%) in RPBE. In rev-vdW-DF2, all of them were too strong. RPBE's error is mostly that of NH₃ and two alkanes, which it binds too weakly or not at all. In rev-vdW-DF2, 7 differences between them of over 0.2 eV (0.61 on average) were 25% off, and 100% had the right sign. So rev-vdW-DF2 missed our pass mark (0.2 eV and 25%, with differences under 50% off and 85% right in sign). Trends between faces are barely tested. No measured case had a halogen, a precursor or a large ligand, or was on Mo or a compound.", "That check is of clean faces. Among spectators only two values were checked, water's binding among O on Ru and CO's barrier to burning among O on Rh (with 0.44 of a layer, against the measured 0.5), and the mean absolute error was 0.18 eV (20% of the mean size) in rev-vdW-DF2, 0.33 (37%) in r²SCAN+rVV10, 0.18 (21%) in optB88-vdW and 0.27 (30%) in RPBE. These are too few for a pass.", "A lower arrangement may exist. A fragment that is no step's reactant has seldom had such a start.", "Of 161 random states and tops on covered faces, a search twice as long from another seed found one lower by over 0.1 eV for 29 (18%), by 1.12 eV at most, and only a higher one for 25. It found one for 1 of the 2 that had none.", "In 14 random cases with no spin in the narrower cells, VASP's r²SCAN+rVV10 gave the saddles' heights over their two ends within 0.008 eV of this program's on average (1.0% of their mean size), and 0.04 eV at worst."], "search": "The learned potential PET-MAD relaxed 112 starts, and then 64 changes to the lowest. The starts brought the free molecule down onto the layer or into a hole in it, or took its poses from the clean face, so a lower form may lie behind a barrier. Some were set aside, as one of the slab's atoms left its site (3 starts). Another learned potential relaxed the lowest again. DFT relaxed 5 of the proposed structures.", "reaction": "Si2H6(g) → Si2H6*", "its_energy_eV": {"covered": {"rev-vdW-DF2": -0.32, "r²SCAN+rVV10": -0.31, "optB88-vdW": -0.44, "RPBE": 0.24, "range": "0.68 eV, 208% of their mean size (0.13 eV without RPBE)", "signs": "differ, but only by RPBE's"}, "clean": {"rev-vdW-DF2": -0.39, "r²SCAN+rVV10": -0.38, "optB88-vdW": -0.46, "RPBE": 0.2}}, "rise_from_the_clean_face_eV": {"rev-vdW-DF2": 0.07, "r²SCAN+rVV10": 0.07, "optB88-vdW": 0.02, "RPBE": 0.04, "range": "0.05 eV, of values near zero (0.05 eV without RPBE)", "signs": "too near zero to tell"}, "in_rev-vdW-DF2": {"bonded": "it lies clear of the slab", "bonded_on_the_clean_face": "no bond to the slab", "bonds_to_the_slab_Å": "none, and the nearest contact is 3.80 Å", "own_bonds_Å": {"Si1–H2": 1.49, "Si1–H3": 1.49, "Si1–H4": 1.49, "Si1–Si5": 2.35, "Si5–H6": 1.49, "Si5–H7": 1.5, "Si5–H8": 1.5}, "bader_charge_e": 0.01, "bader_charges_e": {"Si1": 1.95, "H2": -0.64, "H3": -0.64, "H4": -0.65, "Si5": 1.93, "H6": -0.64, "H7": -0.65, "H8": -0.65}, "work_function_eV": {"the_layer_alone": 5.82, "with_it": 5.84}, "wavenumbers_cm-1": "38 39 50 55 73 126 187 363 380 419 608 612 810 886 908 910 922 925 2140 2149 2150 2156 2163 2172", "to_the_nearest_spectators_Å": ["H3–Cl(l) 3.17", "Si5–Cl(l) 3.85", "Si5–Cl(l) 3.89"], "structure_Å": "Si1 0.00 0.00 4.05; H2 1.39 0.48 3.75; H3 -0.24 -1.27 3.30; H4 -0.11 -0.28 5.51; Si5 -1.58 1.62 3.43; H6 -1.63 1.79 1.95; H7 -1.22 2.94 4.04; H8 -2.94 1.23 3.91; Cl(l) -1.40 -3.45 1.32; Cl(l) 1.34 2.50 1.09; Cl(l) -4.59 2.12 1.03"}, "notes_on_the_results": {"doubts": ["Si2H6*, with the layer, moves an atom of the slab by about 1.77 Å, so it doesn't simply lie on the face as that was cut."]}, "run_times": ["a search for a fragment's layers with the learned potential PET-MAD (102 atoms): 2,910 s on 16 vCPUs (AMD EPYC).", "anneals by molecular dynamics, and relaxations with a learned potential, and not DFT (94 atoms): 142 s on one shared H100.", "relaxations with a learned potential, and not DFT, 2 runs (94 to 102 atoms): 2 s each on one shared H100.", "rev-vdW-DF2 relaxation of a slab in our DFT code, 9 runs (94 to 102 atoms): 66 to 299 s each on 16 vCPUs (AMD EPYC, Intel Xeon).", "rev-vdW-DF2 single point on a slab in our DFT code, with a search for lower electronic states, 4 runs (94 to 102 atoms): 25 to 305 s each on 16 vCPUs (AMD EPYC).", "a search for a fragment's poses with the learned potential PET-MAD (92 atoms): 310 s on 16 vCPUs (AMD EPYC).", "a search for a fragment's poses among spectators with the learned potential PET-MAD (102 atoms): 583 s on 16 vCPUs (AMD EPYC).", "r²SCAN+rVV10 single point on a slab in our DFT code, with a search for lower electronic states, 2 runs (94 to 102 atoms): 117 to 295 s each on 16 vCPUs (AMD EPYC, Intel Xeon).", "optB88-vdW single point on a slab in our DFT code, with a search for lower electronic states, 2 runs (94 to 102 atoms): 41 to 72 s each on 16 vCPUs (AMD EPYC).", "RPBE single point on a slab in our DFT code, with a search for lower electronic states, 2 runs (94 to 102 atoms): 34 to 38 s each on 16 vCPUs (AMD EPYC).", "rev-vdW-DF2 force constants of an adsorbate by finite differences in our DFT code, 2 runs (102 atoms): 276 to 302 s each on 16 vCPUs (AMD EPYC)."]}